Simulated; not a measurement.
{"formula": "Ba2La2Mn4O11", "space_group": "Cmmm", "property": "magnetic ground state among collinear orders", "method": {"name": "r²SCAN+U (U = 1.7 eV on Mn)", "program": "dft", "known_error": "On oxides and halides with a U in our tests, it told rightly whether a magnet has a net moment or is an antiferromagnet in 158 of 184, missed measured ordered moments by 0.3 μB on average, and gave an order to 10 of 11 that really have none. Its competing phases and elements may have used one too. Put on one zero, their energies agreed within 0.13 meV per atom in nine of ten, but about one magnetic run in fifty ended in another state."}, "notes": ["The moments are spins alone, and a site's is that within a sphere whose radius is about 0.4 of its atom's shortest bond.", "A label such as Mn1 counts that element's sites, in the structure's order.", "In our tests on oxides, the gap in r²SCAN with a U missed measured ones by 0.5 eV on average, and was about as often too wide as too narrow."], "caution": "Some of these results are doubtful; see the notes after them.", "values": {"magnetic_order": "antiferromagnetic", "kind_of_order_is_decided_in_this_method": true, "net_moment_μB_per_formula_unit": 0.0, "site_moments_μB": {"Mn1": [3.29, -3.29], "Mn2": [3.31, -3.31], "O4": [0.06, -0.06], "O5": [0.04, -0.04]}, "list_of_orders": [{"order": "the ground state's order (spins opposed in all of the Mn1–Mn1 pairs at 3.74 Å, none at 3.87 Å, none of the Mn2–Mn2 pairs at 3.87 Å, all at 3.90 Å and none of the Mn1–Mn2 pairs at 3.95 Å)", "energy_meV_per_magnetic_atom": -7.9}, {"order": "parallel spins", "energy_meV_per_magnetic_atom": 0}, {"order": "spins opposed in all of the Mn1–Mn1 pairs at 3.74 Å, all at 3.87 Å, all of the Mn2–Mn2 pairs at 3.87 Å, all at 3.90 Å and none of the Mn1–Mn2 pairs at 3.95 Å", "energy_meV_per_magnetic_atom": 0.1}, {"order": "spins opposed in all of the Mn1–Mn1 pairs at 3.74 Å, all at 3.87 Å, all of the Mn2–Mn2 pairs at 3.87 Å, all at 3.90 Å and all of the Mn1–Mn2 pairs at 3.95 Å", "energy_meV_per_magnetic_atom": 69}]}, "structure": {"cell": {"a": 8.209, "b": 15.495, "c": 3.869}, "sites": [["Ba", "4e", 0.25, 0.25, 0], ["La", "4g", 0.2673, 0, 0], ["Mn", "4j", 0, 0.1195, 0.5], ["Mn", "4j", 0, 0.3748, 0.5], ["O", "2c", 0.5, 0, 0.5], ["O", "4i", 0, 0.0945, 0], ["O", "4i", 0, 0.3823, 0], ["O", "4j", 0, 0.2528, 0.5], ["O", "8q", 0.2307, 0.1072, 0.5]], "relaxed_in": "r²SCAN+U (U = 1.7 eV on Mn)", "starting_structure": "a calculated one from the Materials Project"}, "ground_state": {"method": "r²SCAN+U", "program": "dft", "energy_above_hull_meV_per_atom": 0}, "notes_on_the_results": {"notes": ["By their coarse meshes of k-points, the list's energies can be several meV off.", "Spins are opposed in all of the Mn1–Mn1 pairs at 3.70 Å and in none at 3.87 Å. The spins form (010) layers 3.8 to 4.0 Å apart, two up and two down. The pairs that O bridges at over 140° are Mn–O–Mn at 3.87 Å (157 to 180°), 1/5 opposed; and Mn–O–Mn at 3.96 Å (180°) and 4.11 Å (167°), all parallel.", "This is the lowest state found from 27 collinear starts. The list's distances and energies, per Mn, are from rougher runs with fewer k-points, on the structure relaxed from parallel spins. With the two compared states relaxed and with the full k-points, this state lies 8.8 meV per Mn below parallel spins. The list leaves out further states, from +2.9 up.", "The electrons with a U may settle in several states, and this is the lowest that a search found in this cell."]}}